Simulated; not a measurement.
{"what": "the Si 2p, C 1s and O 1s XPS lines at a defect", "defect": "a vacancy of O", "place": "0.6 Å into the amorphous SiO₂ from interface 2, 4H-SiC(11-20) under SiO₂", "stack": "SiO₂ on 4H-SiC(11-20)", "series": ["XPS lines: the O vacancy in a stack of SiO₂ on 4H-SiC(11-20), by its depth at interface 2, 4H-SiC(11-20) under SiO₂"], "model": "The clean cell has 247 atoms and is 10.7 × 10.1 Å in the plane. It repeats 15 Å of 4H-SiC and 11 Å of amorphous SiO₂, with no vacuum. In the plane the 4H-SiC has r²SCAN's lattice constant (a = 3.078 Å). The film is one small, fully bonded network of about 2.2 g/cm³, which stands in for the glass. Interface 1 has seven Si–O, four C–Si and three C–O bonds to the film. Interface 2 has seven Si–O, five C–Si and two C–O bonds to the film. The cell is one of 48 networks that were annealed by switching bonds under a model of springs, with four H atoms on chosen sorts of site. The learned potential PET-MAD relaxed the lowest, and r²SCAN chose among eight for a low energy, a clean gap, a small field in the channel and a usual density. The cell was aged until 47 anneals and pushes with PET-MAD proposed nothing that r²SCAN put 0.01 eV lower. r²SCAN then relaxed its atoms and its period. A real interface has many local structures, and this is only one.", "method": "XPS binding energies by ΔSCF in VASP 6.6.1, with plane waves to 420 eV and PAW potentials, in the screened hybrid HSE06, the meta-GGA r²SCAN and the GGA PBEsol, each self-consistent. A binding energy is the total energy with one core electron taken from one atom, less the ground state's, with the atoms held. The valence electrons relax about the hole. The hole is spherical and has no spin, and the other core electrons are frozen, so there are no multiplets, spin–orbit splittings, satellites or widths. The structures were relaxed beforehand in our DFT code's HSE06. The runs have the one k-point (¼, ¼, ¼). The electron leaves the cell, and the hole's periodic images are removed by this study's own solution of Komsa and Pasquarello's model, with the layers' calculated optical permittivities. That leaves a lone hole at its nearest interface, with the thick layer on each side going on for ever, and with any layer of under 8.5 Å between them as it is. No layer has free carriers. The defect has the lowest form that a search found near its site, from starts that were built by rule or proposed by learned potentials. It's named as it was built, and its bonds show what it became. Only a few of the added and near atoms have a hole. Most near ones were picked for a bond to an added atom or for the largest change of their potential in our DFT code, so they aren't typical. Each charge has the spin that a search for lower electronic states found in our DFT code, and keeps it with the hole. Of the charges that stayed at the defect, those given are up to three that HSE06 has lowest as the Fermi level crosses the gap of 4H-SiC, with the one at its top, and the neutral one of a bare O vacancy. None under −4 was tried, and those over +4 only for some impurities and added protons. The defect's own images are removed by that model too, with static permittivities, and its cell is lined up with the clean stack at the far atoms. The PAW files are C, H, O and Si_GW. VASP's warning from BRMIX comes once, as a charged cell's run starts from neutral atoms' densities, and is harmless there. Where mixing didn't settle, a run went on by direct minimisation, and any error from FEXCP is that first try's.", "known_errors": "Against measurements, this study's HSE06 values (r²SCAN's at metals) were off on average by 0.32 eV (28.4%) in 55 shifts of atoms at interfaces or defects (with the right sign in 50 of the 51 of 0.3 eV or more), 0.33 eV (12.1%) in 16 shifts between layers (with the right sign in 16 of the 16 of 0.3 eV or more) and 0.42 eV (42% of a typical shift of 1 eV) in 38 lines counted from another element's or from a metal's Fermi level. Our marks are 25% with nine right signs in ten for each of the first two groups, and 0.5 eV for the third. By those, the first misses. Without GeO₂'s values, whose miss led us to change Ge's PAW file, the first group was 0.29 eV (26.6%) off, and the first misses. 49 more measured values have no calculated one. A measured peak's assignment to a bonding is itself often inferred, and some were measured on another shell, as Ga's and Ge's 3d. Of the shifts in the first two groups, Si's 36 were 0.20 eV (10.8%) off; O's 12 were 0.50 eV (32.1%) off. As a test of the frozen core, HSE06's shifts between gas molecules were set against all-electron ΔSCF in PySCF: Si 2p was, on average over 5 shifts, 0.26 eV (12%) too large; C 1s was, on average over 6 shifts, 0.09 eV (2%) off, mostly too large; O 1s was, on average over 15 shifts, 0.02 eV (1%) off. In r²SCAN, a cell of twice the area moved six shifts in three clean stacks by up to 0.04 eV (4% of a shift of 1 eV), and a 4 × 4 mesh of k-points by up to 0.01. A shift between two layers includes this model's interface dipole. Its error can only be judged from the band offsets, which have the functional's own error too. Over this study's defects the size checks average 0.02, 0.03 and 0.07 eV at charges 0, ±1 and ±2 (about 9, 3 and 6% of the initial-state changes), though far-reaching forms have none. At ±3 and ±4, where few have one, the correction for the defect's images averages 0.4 eV (25%). No higher charge has one, so those are the least sure. ", "notes": ["An unpaired electron splits the lines of the atoms that it lies on, and the values are of the mean.", "No value is given where the far atoms' levels don't move as a lone hole would move them, so that its images can't be removed. That is so in PBEsol for Si175 in charge +1.", "No value is given where it wasn't run, as r²SCAN's hole had drawn electrons into an empty level. That is so in HSE06 for C6 in charge +1.", "No value is given where the hole pulls an empty level under the filled ones, and draws electrons into it, which sudden photoemission need not do. That is so in r²SCAN and PBEsol for C6 in charge +1."], "conventions": "A shift is positive where the binding energy is higher, and counts from a layer's mean line in the clean stack: Si 2p and C 1s from that of the 4H-SiC and O 1s from that of the amorphous SiO₂. A mean line is that of the layer's regular inner atoms, with their mean initial state and the mean screening of up to three of them. A shift's initial-state part is that of the core's Kohn–Sham level in the ground state, and its final-state part is the rest, which comes from how the hole is screened. Each binding energy is calculated as a difference from the same line in a gas, and put on an absolute scale by the measured Si 2p at 107.3 eV in SiH₄ (as given in Ozaki, arXiv:1607.05544, 2016), C 1s at 290.91 eV in CH₄ (as given in Huang, J. Chem. Theory Comput., 20, 7990, 2024) and O 1s at 539.9 eV in H₂O (as given in Huang, J. Chem. Theory Comput., 20, 7990, 2024). A shift uses no measured value. The valence edge of 4H-SiC is its bulk's, at the layer's middle in the clean stack, in each functional's own bands, and a crystal's includes spin–orbit coupling. Its distance from this cell's last filled level is our DFT code's, with r²SCAN's for PBEsol. A measurement from the Fermi level is higher by that level's height over the edge. An IAO charge is an atom's charge in our DFT code's intrinsic atomic orbitals, in HSE06, without the hole. Atoms keep their numbers in the clean stack. A depth counts from the plane that divides two layers, which an interface's own atoms can lie on either side of. Both interfaces are 4H-SiC(11-20) under SiO₂. Added atoms follow the last. A change is an atom's binding energy with the defect, less its own in the clean stack. Places in Å count from the defect's centre, with z across the layers. In the model of the images the defect is three Gaussian charges of either sign, at that centre and 4 Å above and below it, which add up to its own and are fitted to the far atoms' levels. A size check is what a cell of twice the area, relaxed again, would add to a line's initial-state part, going by the potential at that atom in our DFT code's HSE06. The values don't include it.", "mean_lines_of_the_clean_stack": [{"line": "Si 2p", "layer": "4H-SiC", "inner_atoms": 48, "of_which_a_hole_counts_in_the_mean": 1, "shift_eV": "the zero", "Si 2p binding energy from the valence edge of 4H-SiC, eV": {"HSE06": 99.23, "r²SCAN": 99.61, "PBEsol": 99.81}, "standard_deviation_of_their_initial_state_shifts_in_PBEsol_eV": 0.04, "slope_of_the_layer's_initial_state_shifts_along_z_in_PBEsol_eV_per_nm": -0.04, "part of the line that is screening by the other layers, in the continuum model, eV": 0.04}, {"line": "C 1s", "layer": "4H-SiC", "inner_atoms": 48, "of_which_a_hole_counts_in_the_mean": 1, "shift_eV": "the zero", "C 1s binding energy from the valence edge of 4H-SiC, eV": {"HSE06": 281.5, "r²SCAN": 281.83, "PBEsol": 282.27}, "standard_deviation_of_their_initial_state_shifts_in_PBEsol_eV": 0.05, "slope_of_the_layer's_initial_state_shifts_along_z_in_PBEsol_eV_per_nm": -0.04, "part of the line that is screening by the other layers, in the continuum model, eV": 0.04}, {"line": "Si 2p", "layer": "amorphous SiO₂", "inner_atoms": 14, "of_which_a_hole_counts_in_the_mean": 3, "shift_eV": {"HSE06": 2.46, "r²SCAN": 2.53, "PBEsol": 2.36}, "Si 2p binding energy from the valence edge of 4H-SiC, eV": {"HSE06": 101.69, "r²SCAN": 102.14, "PBEsol": 102.17}, "standard_deviation_of_their_initial_state_shifts_in_PBEsol_eV": 0.17, "slope_of_the_layer's_initial_state_shifts_along_z_in_PBEsol_eV_per_nm": -0.17, "part of the line that is screening by the other layers, in the continuum model, eV": -0.17}, {"line": "O 1s", "layer": "amorphous SiO₂", "inner_atoms": 26, "of_which_a_hole_counts_in_the_mean": 3, "shift_eV": "the zero", "O 1s binding energy from the valence edge of 4H-SiC, eV": {"HSE06": 530.8, "r²SCAN": 531.32, "PBEsol": 531.57}, "standard_deviation_of_their_initial_state_shifts_in_PBEsol_eV": 0.13, "slope_of_the_layer's_initial_state_shifts_along_z_in_PBEsol_eV_per_nm": -0.17, "part of the line that is screening by the other layers, in the continuum model, eV": -0.19}], "the_same_atoms_in_the_clean_stack": [{"atom": "Si175", "place": "0.7 Å into the amorphous SiO₂ from interface 2", "bonds_angstrom": {"O234": 1.609, "O235": 1.621, "O199": 1.65, "C12": 1.88}, "iao_charge": 1.66, "Si 2p shift, eV": {"HSE06": 1.58, "r²SCAN": 1.62, "PBEsol": 1.48}, "parts_of_PBEsol's_shift_eV": {"initial_state": 0.7, "final_state": 0.78}}, {"atom": "C6", "place": "0.8 Å into the 4H-SiC from interface 2", "bonds_angstrom": {"O199": 1.465, "Si5": 1.851, "Si7": 1.869, "Si19": 1.901}, "iao_charge": -0.63, "C 1s shift, eV": {"HSE06": 1.43, "r²SCAN": 1.44, "PBEsol": 1.4}, "parts_of_PBEsol's_shift_eV": {"initial_state": 1.03, "final_state": 0.37}}, {"atom": "O226", "place": "0.6 Å into the amorphous SiO₂ from interface 2", "bonds_angstrom": {"Si180": 1.651, "Si13": 1.683}, "bond_angles_degrees": [122], "iao_charge": -0.88, "O 1s shift, eV": {"HSE06": -0.49, "r²SCAN": -0.49, "PBEsol": -0.55}, "parts_of_PBEsol's_shift_eV": {"initial_state": 0.47, "final_state": -1.02}}], "with_the_defect": [{"charge": "+1", "net_spin_moment_mu_B": 1, "hirshfeld_spins_in_dft's_HSE06": {"C6": 0.6}, "Fermi levels at which our DFT code's HSE06 has it lowest of the charges that stayed at the defect, in eV over the valence edge of 4H-SiC where that layer comes nearest, in a gap of 3.13 eV": [0.0, 1.09], "place": "0.6 Å into the amorphous SiO₂ from interface 2", "new_bonds_angstrom": {"Si175–O226": 1.85}, "atoms_with_a_hole": [{"atom": "Si175", "which": "2.7 Å from the defect's centre", "place": "0.6 Å into the amorphous SiO₂ from interface 2", "bonds_angstrom": {"O234": 1.596, "O235": 1.624, "C12": 1.818, "O226": 1.846}, "iao_charge": 1.63, "Si 2p shift, eV": {"HSE06": 2.86, "r²SCAN": 2.86}, "change_eV": {"HSE06": 1.28, "r²SCAN": 1.24}, "size_check_eV": 0.06}, {"atom": "C6", "which": "1.7 Å from the defect's centre", "place": "0.9 Å into the 4H-SiC from interface 2", "bonds_angstrom": {"Si5": 1.825, "Si19": 1.825, "Si7": 1.833}, "bond_angles_degrees": [113, 115, 119], "iao_charge": -0.87, "size_check_eV": -0.03}, {"atom": "O226", "which": "4.5 Å from the defect's centre", "place": "0.5 Å into the amorphous SiO₂ from interface 2", "bonds_angstrom": {"Si180": 1.812, "Si13": 1.814, "Si175": 1.846}, "bond_angles_degrees": [113, 115, 116], "iao_charge": -0.8, "O 1s shift, eV": {"HSE06": 1.61, "r²SCAN": 1.57, "PBEsol": 1.39}, "parts_of_PBEsol's_shift_eV": {"initial_state": 2.75, "final_state": -1.36}, "change_eV": {"HSE06": 2.1, "r²SCAN": 2.06, "PBEsol": 1.94}, "parts_of_PBEsol's_change_eV": {"initial_state": 2.28, "final_state": -0.34}, "size_check_eV": 0.11}], "near_atoms_angstrom": {"C6": [0.63, 0.23, 1.53], "Si5": [0.57, -1.59, 1.37], "O235": [-2.31, 0.01, 0.07], "O247": [-0.13, 2.48, 0.08], "O202": [1.45, -2.09, 0.06], "Si175": [-2.12, -1.6, -0.07], "Si7": [2.31, 0.9, 1.22], "C12": [-1.18, -2.21, 1.36], "O228": [2.91, 0.07, -0.07], "O234": [-1.7, -1.94, -1.56], "Si19": [-0.36, 0.91, 2.89], "Si15": [-2.97, 0.9, 1.31], "Si182": [2.98, -1.56, -0.22], "Si186": [-0.06, 3.21, -1.38], "C32": [-2.13, 0.3, 2.86], "Si1": [0.54, 3.32, 1.35], "O229": [0.08, 2.4, -2.76], "O226": [-3.78, -2.41, 0.05]}, "PBEsol's initial-state changes of the near atoms' lines, with no hole, eV": {"C6 1s": -0.74, "Si5 2p": 0.52, "O235 1s": 0.85, "O247 1s": 0.48, "O202 1s": 0.48, "Si175 2p": 1.2, "Si7 2p": 0.29, "C12 1s": 0.6, "O228 1s": 0.4, "O234 1s": 0.64, "Si19 2p": 0.16, "Si15 2p": 0.63, "Si182 2p": 0.49, "Si186 2p": 0.32, "C32 1s": 0.35, "Si1 2p": 0.39, "O229 1s": 0.33}}, {"charge": "0", "net_spin_moment_mu_B": 0, "Fermi levels at which our DFT code's HSE06 has it lowest of the charges that stayed at the defect, in eV over the valence edge of 4H-SiC where that layer comes nearest, in a gap of 3.13 eV": [1.1, 3.13], "place": "0.6 Å into the amorphous SiO₂ from interface 2", "new_bonds_angstrom": {"C6–Si175": 2.1}, "atoms_with_a_hole": [{"atom": "Si175", "which": "1.4 Å from the defect's centre", "place": "0.5 Å into the amorphous SiO₂ from interface 2", "bonds_angstrom": {"O235": 1.612, "O234": 1.646, "C12": 1.894, "C6": 2.101}, "iao_charge": 1.49, "Si 2p shift, eV": {"HSE06": 1.71, "r²SCAN": 1.71, "PBEsol": 1.56}, "parts_of_PBEsol's_shift_eV": {"initial_state": 1.19, "final_state": 0.37}, "change_eV": {"HSE06": 0.13, "r²SCAN": 0.08, "PBEsol": 0.08}, "parts_of_PBEsol's_change_eV": {"initial_state": 0.49, "final_state": -0.41}, "size_check_eV": 0.0}, {"atom": "C6", "which": "1.3 Å from the defect's centre", "place": "0.7 Å into the 4H-SiC from interface 2", "bonds_angstrom": {"Si5": 1.834, "Si7": 1.897, "Si19": 1.901, "Si175": 2.101}, "iao_charge": -1.06, "C 1s shift, eV": {"HSE06": 0.04, "r²SCAN": 0.03, "PBEsol": 0.04}, "parts_of_PBEsol's_shift_eV": {"initial_state": 0.03, "final_state": 0.01}, "change_eV": {"HSE06": -1.39, "r²SCAN": -1.42, "PBEsol": -1.36}, "parts_of_PBEsol's_change_eV": {"initial_state": -1.0, "final_state": -0.36}, "size_check_eV": -0.01}, {"atom": "O226", "which": "4.9 Å from the defect's centre", "place": "0.7 Å into the amorphous SiO₂ from interface 2", "bonds_angstrom": {"Si180": 1.645, "Si13": 1.679}, "bond_angles_degrees": [121], "iao_charge": -0.88, "O 1s shift, eV": {"HSE06": -0.5, "r²SCAN": -0.5, "PBEsol": -0.56}, "parts_of_PBEsol's_shift_eV": {"initial_state": 0.44, "final_state": -1.0}, "change_eV": {"HSE06": -0.01, "r²SCAN": -0.01, "PBEsol": -0.01}, "parts_of_PBEsol's_change_eV": {"initial_state": -0.03, "final_state": 0.02}, "size_check_eV": -0.02}], "near_atoms_angstrom": {"C6": [0.39, 0.09, 1.23], "Si175": [-1.11, -0.79, 0.05], "O235": [-2.26, 0.34, 0.04], "Si5": [0.63, -1.71, 1.49], "O234": [-1.26, -1.42, -1.46], "O247": [-0.21, 2.55, 0.03], "Si7": [2.13, 0.83, 1.15], "O202": [1.46, -2.2, 0.14], "C12": [-1.14, -2.16, 1.36], "O228": [2.85, 0.02, -0.09], "Si19": [-0.42, 0.84, 2.78], "Si182": [2.96, -1.62, -0.16], "Si15": [-3.05, 0.96, 1.33], "Si186": [-0.11, 3.29, -1.42], "C32": [-2.2, 0.29, 2.84], "Si1": [0.47, 3.33, 1.32], "O229": [0.04, 2.48, -2.81], "O226": [-4.21, -2.55, -0.09]}, "PBEsol's initial-state changes of the near atoms' lines, with no hole, eV": {"C6 1s": -1.0, "Si175 2p": 0.49, "O235 1s": 0.12, "Si5 2p": -0.06, "O234 1s": 0.08, "O247 1s": 0.03, "Si7 2p": 0.19, "O202 1s": 0.14, "C12 1s": -0.11, "O228 1s": 0.01, "Si19 2p": 0.07, "Si182 2p": -0.01, "Si15 2p": -0.02, "Si186 2p": 0.0, "C32 1s": -0.12, "Si1 2p": 0.02, "O229 1s": 0.05}}], "agreement_of_the_functionals_on_the_changes": {"margin": 0.1, "all methods": {"on_each_atom's_sign": {"agree": 3, "disagree": 0, "too_close_to_tell": 2}, "on_each_pair's_order": {"agree": 9, "disagree": 0, "too_close_to_tell": 1}}, "r²SCAN against HSE06": {"on_each_atom's_sign": {"agree": 3, "disagree": 0, "too_close_to_tell": 2}, "on_each_pair's_order": {"agree": 9, "disagree": 0, "too_close_to_tell": 1}, "mean_difference": -0.032, "mean_absolute_difference_as_percent_of_the_mean_size": 3.3, "mean_absolute_difference_in_changes_between_atoms_as_percent_of_their_mean_size": 1.3}, "PBEsol against HSE06": {"on_each_atom's_sign": {"agree": 2, "disagree": 0, "too_close_to_tell": 2}, "on_each_pair's_order": {"agree": 5, "disagree": 0, "too_close_to_tell": 1}, "mean_difference": -0.045, "mean_absolute_difference_as_percent_of_the_mean_size": 6.6, "mean_absolute_difference_in_changes_between_atoms_as_percent_of_their_mean_size": 5.8}}, "median minutes for one hole on 32 CPUs, with each functional starting from the last one's orbitals": {"PBEsol": 2.5, "r²SCAN": 3.2, "HSE06": 14.4}, "run_times": ["single points of the ground state in VASP, in PBEsol, then r²SCAN, then HSE06, 3 runs (246 to 247 atoms): 1,082 to 2,993 s each on 32 vCPUs (AMD EPYC).", "single points with a core hole in VASP, in PBEsol, then r²SCAN, then HSE06, 16 runs (246 to 247 atoms): 844 to 3,527 s each on 32 vCPUs (AMD EPYC, Intel Xeon).", "single points with a core hole in VASP, in PBEsol, then r²SCAN (246 atoms): 798 s on 32 vCPUs (AMD EPYC)."]}